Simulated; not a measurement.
{"formula": "CuSO3", "space_group": "C2/m", "property": "band gap", "method": {"name": "HSE06, without phonons or spin–orbit coupling", "program": "dft", "known_error": "In our tests on nine magnetic oxides of copper, HSE06's gap was always wider than the measured one, by 1.4 eV on average."}, "notes": ["Whether the gap is direct is judged in the zone of the magnetic cell, which is twice as large as the crystal's primitive cell and folds its bands.", "Excitations within a partly filled d shell can absorb light far below this gap.", "The remaining notes are on the crystal's structure and ground state.", "r²SCAN binds monovalent Cu in oxides too weakly against divalent Cu and the metal, by about 0.1 eV for each Cu atom in our test against measurement. So it makes Cu₂O unstable against CuO and Cu, though the real one is stable.", "r²SCAN+rVV10 can choose the wrong magnetic order, or give one to a crystal that really has none."], "caution": "The crystal's structure or ground state is in some doubt; see the notes after the results.", "values": {"band_gap_eV": 2.77, "gap_type": "indirect", "least_direct_gap_eV": 2.81, "sizes_of_the_largest_moments_within_atomic_spheres_μB": {"Cu": 0.72}}, "structure": {"cell": {"a": 6.295, "b": 6.989, "c": 6.682, "beta": 116.52}, "sites": [["Cu", "4e", 0.25, 0.25, 0], ["S", "4i", 0.1776, 0, 0.3293], ["O", "4i", 0.2676, 0, 0.1384], ["O", "8j", 0.0236, 0.1781, 0.2715]], "relaxed_in": "r²SCAN+rVV10", "starting_structure": "a calculated one from the Alexandria database"}, "ground_state": {"method": "r²SCAN+rVV10", "program": "dft", "energy_above_hull_meV_per_atom": 148, "band_gap_eV": 1.12, "magnetic_order": "antiferromagnetic"}, "notes_on_the_results": {"notes": ["The remaining notes are on the crystal's structure and ground state.", "Another structure of this formula, one built by analogy in space group Pnma, lies 21 meV per atom below the crystal."]}, "run_times": {"this_property": ["HSE06 single point with band energies (20 atoms, 36 k-points, bands at 7 k-points, spin-polarised): 36 s on 16 vCPUs (AMD EPYC)."]}}